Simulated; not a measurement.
{"formula": "K3AmSi2O7", "space_group": "Cmcm", "property": "effective masses", "method": {"name": "r²SCAN without spin–orbit coupling or phonons, as the bare bands' conductivity masses, averaged over each edge's carriers at 300 K", "program": "The DFT code and BoltzTraP2 26.3.1"}, "notes": ["A carrier's mass is the harmonic mean over directions.", "The distance to the next band is the least at one k-point, among the states within 0.1 eV of the edge.", "A density-of-states mass is that of one band with both spins which would hold as many carriers.", "The moments are held in their order, which a real crystal may have lost at 300 K. Another order, even of nearly the same energy, can halve or double a heavy mass.", "Values are capped at 50 mₑ. A heavier mass is only rough, and the interpolation's noise can make it far too light.", "In reality an actinide's 5f bands are much changed by spin–orbit coupling and by correlation, which are left out, so the figures for any edge that is made of them are only a rough guide.", "Coordinates of k are in the reciprocal axes of the conventional cell.", "The remaining notes are on the crystal's structure and ground state.", "Nearly all the compounds of Am from which the hull is built are copies of like elements' compounds, so a missing competing phase is likelier than usual.", "A partly filled 5f shell has several states in r²SCAN, and a calculation can end in one that is up to 0.1 eV per atom above the lowest, with another gap and another ranking of the magnetic orders. An order of the 5f electrons can distort a crystal far more here than it really does: in our tests it strained a cubic one by 3.5%. In our tests against measurement, r²SCAN bound trivalent americium too weakly, by about 0.8 eV for each Am atom, and tetravalent by 0.4. So it can make americium divalent where it really isn't.", "The ground state's moments on americium are the spins alone, without the orbital moments that spin–orbit coupling brings. In trivalent americium, the usual kind, the orbital moment cancels the spin, so americium may really have no moment.", "r²SCAN puts the filled 5f levels of americium too high and the empty ones too low, so the real gap may be much wider than r²SCAN's, as it was by 1.5 to 2 eV in our tests of three dioxides.", "With spin–orbit coupling a gap in r²SCAN is usually too narrow, so it needn't be nearer the real one than the gap without.", "r²SCAN can choose the wrong magnetic order, or give one to a crystal that really has none."], "caution": "Some of these results are doubtful; see the notes after them.", "values": {"electron_mass_mₑ": 17, "electron_masses_by_direction_mₑ": {"along a": 5.7, "along b": "over 50", "along c": "over 50"}, "electron_density_of_states_mass_mₑ": 13, "effective_density_of_conduction_states_at_300_K_per_cm3": 1.2e+21, "conduction_bottom_at": "near k = (0.49, 0, 0)", "distance_to_the_next_conduction_band_of_its_spin_eV": 0.0, "distance_to_the_conduction_bottom_of_the_other_spin_eV": 1.39, "hole_mass_mₑ": 21, "hole_masses_by_direction_mₑ": {"along a": 16, "along b": 25, "along c": 28}, "hole_density_of_states_mass_mₑ": 11, "effective_density_of_valence_states_at_300_K_per_cm3": 8.6e+20, "valence_top_at": "near k = (0.66, 0, 0)", "distance_to_the_next_valence_band_of_its_spin_eV": 0.0, "distance_to_the_valence_top_of_the_other_spin_eV": 2.29}, "structure": {"cell": {"a": 5.831, "b": 10.147, "c": 14.231}, "sites": [["K", "4c", 0, 0.0254, 0.25], ["K", "8f", 0, 0.3245, 0.5927], ["Am", "4a", 0, 0, 0], ["Si", "8f", 0, 0.3418, 0.136], ["O", "4c", 0, 0.3074, 0.25], ["O", "8f", 0, 0.1999, 0.0831], ["O", "16h", 0.2286, 0.4251, 0.1096]], "relaxed_in": "r²SCAN", "starting_structure": "a guess, made by putting other elements into another crystal's structure, with its cell estimated from like compounds, by learned potentials and a fit to DFT's volumes"}, "ground_state": {"method": "r²SCAN", "program": "dft", "energy_above_hull_meV_per_atom": 6, "magnetic_order": "ferromagnetic", "kind_of_order_is_decided_in_this_method": false}, "notes_on_the_results": {"notes": ["Electrons, whose edge lies at a point near k = (0.49, 0, 0): 5.67 mₑ along a, 400 along b and 1500 along c, with a harmonic mean of 16.7. Their density-of-states mass, that of one band with both spins which would hold as many carriers as all their valleys do, is 13.1 mₑ. Two bands of one spin meet at the edge, to within 5 meV. The other spin's edge lies about 1.39 eV higher.", "The gap of these bands, 0.64 eV, is well under HSE06's, 3.35, so their edges may be other states than the real ones, or have other shapes.", "The interpolation failed our checks on a uniform k-mesh of 147 points, so these masses are from one of 320, with any finer points near the band edges.", "The remaining notes are on the crystal's structure and ground state.", "The crystal's relaxation began in space group P6_3/mmc with 26 atoms in the primitive cell, and didn't keep that symmetry.", "The crystal lies 6 meV per atom above another structure of this formula, one built by analogy with a form of K₃SmSi₂O₇, in space group P6_3/mcm.", "The magnetic order is undecided, since the lowest states are too close to rank with confidence."], "on_the_method": {"known_error": "We have no test on magnets or on bands as narrow as its electrons' and holes', whose masses depend strongly on the functional, and whose real carriers often hop as small polarons."}}, "run_times": {"this_property": ["r²SCAN single point with band energies, 11 runs (26 atoms, 147 k-points, spin-polarised): from 67 s (bands at 48 k-points) to 5.5 min (bands at 320 k-points) on 16 vCPUs (Intel Xeon), summing to 27 min.", "BoltzTraP2, band interpolation and Boltzmann transport, 2 runs (26 atoms, 8 bands): 3 s (52 irreducible k-points) and 7 s (333 irreducible k-points) on 4 vCPUs (AMD EPYC).", "Together these used 7.2 vCPU-hours."]}}